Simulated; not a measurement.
{"formula": "ErPO4", "space_group": "I4_1/amd", "property": "relaxed structure and ground state", "method": {"name": "r²SCAN0", "program": "our DFT code", "in_general": "The crystal is relaxed with density functional theory in our DFT code, a plane-wave PAW code, using r²SCAN0, a hybrid of r²SCAN with a quarter of exact exchange, with spin. DFT starts from a learned potential's guess (PET-MAD or PET-OMat) where that lies near the starting structure, and from the starting structure too where the guess goes far. A few collinear magnetic orders are tried wherever a moment survives, and the relaxation keeps the starting symmetry unless such an order lowers it. All this is at 0 K, for perfectly ordered crystals, without zero-point energy, spin–orbit coupling, a Hubbard U or long-range dispersion forces. Here r²SCAN relaxes each crystal first and searches its magnetic orders. r²SCAN0 then relaxes it again on a coarser k-mesh, and its energy is corrected to the usual mesh by the change that r²SCAN shows between the two. In HSE06, where we tested it, that leaves an error of about 2 meV per atom in an insulator, and up to 20 in a metal. Where both functionals give a crystal no moments and a gap of over 0.15 eV, and r²SCAN shows that the coarser mesh displaces its structure, that is corrected in the same way.", "caveats": ["Holding 4f in the core can leave false steps in formation energy against La and Lu, which keep it in the valence. We haven't measured them in r²SCAN0. A frozen 4f shell overstates the lanthanides' contraction. In our r²SCAN tests against measured cells, insulators' volumes were typically 2% too large with Pr or Nd and 1 to 2% too small with Dy to Tm, against 0.5% too large with Y, La or Lu.", "Our PAW files hold the 4f electrons of Er in the core, as those of a trivalent ion, so its 4f moments and levels are left out unless a method treats that shell by name."]}, "notes": ["Er is calculated as trivalent, with its 4f electrons held in the core, so their moment and levels are left out. Its PAW file is pslibrary's, regenerated by Quantum ESPRESSO 7.5's atomic code with an added f projector that was set by agreement with VASP.", "Holding 4f in the core can leave false steps in formation energy against La and Lu, which keep it in the valence. We haven't measured them in r²SCAN0. A frozen 4f shell overstates the lanthanides' contraction. In our r²SCAN tests against measured cells, insulators' volumes were typically 2% too large with Pr or Nd and 1 to 2% too small with Dy to Tm, against 0.5% too large with Y, La or Lu."], "values": {"volume_Å3_per_atom": 11.47, "density_g_per_cm3": 6.33, "band_gap_eV": 9.39, "least_direct_gap_eV": 9.45, "magnetic_order_without_4f_moments": "none"}, "structure": {"origin_choice": 2, "cell": {"a": 6.804, "c": 5.945}, "sites": [["Er", "4a", 0, 0.75, 0.125], ["P", "4b", 0, 0.25, 0.375], ["O", "16h", 0, 0.0745, 0.2143]], "relaxed_in": "r²SCAN0", "starting_structure": "a measured one from the Crystallography Open Database", "before_relaxation": {"space_group": "I4_1/amd", "origin_choice": 2, "cell": {"a": 6.851, "c": 5.997}, "sites": [["Er", "4a", 0, 0.75, 0.125], ["P", "4b", 0, 0.25, 0.375], ["O", "16h", 0, 0.0743, 0.216]]}}, "measured": ["Measured at an unlisted temperature: a = 6.851 Å and c = 5.997 Å (Ni et al., American Mineralogist 80, 21, 1995; COD 9001658). The relaxed volume is 2.2% smaller. In the measured cell, the relaxed fractional coordinates put every atom within 0.01 Å of its measured place."], "notes_on_the_results": {"notes": ["Relaxed ErPO₄: space group I4_1/amd, 12 atoms in the primitive cell, 11.47 Å³ per atom, 6.33 g/cm³", "Neighbours: Er has 8 O (4 at 2.27 and 4 at 2.34 Å) [distorted ErO₈ triangular dodecahedron]. P has 4 O at 1.53 Å. O has 1 P at 1.53 Å and 2 Er at 2.27 and 2.34 Å. The shortest Er–Er distance is 3.71 Å.", "Formation energy: −3.425 eV per atom, from hcp Er (space group P6_3/mmc), black P (space group Cmce; measured enthalpies usually start from red P or else from white P, which lies higher) and O₂ molecules.", "Magnetism: no moments. Er's 4f moment is left out, since its 4f electrons are held in the core.", "r²SCAN had relaxed the crystal to 11.62 Å³ per atom.", "Band gap (r²SCAN0): 9.39 eV, indirect, from Γ to a point near k = (0.34, 0.34, 0). The least direct gap is 9.45 eV, at Γ. On this structure r²SCAN's gap is 7.01 eV, and its least direct gap is 7.11 eV. Here k is in the reciprocal axes of the conventional cell."]}, "run_times": {"this_calculation": ["Our DFT code, r²SCAN single point, 4 runs (12 atoms): from 6 s (4×4×4 k-mesh, spin-polarised) to 9 s (256 k-points) on 4 vCPUs (Intel Xeon), summing to 30 s.", "Our DFT code, r²SCAN relaxation (12 atoms, 4×4×4 k-mesh, 6 steps): 11 s on 4 vCPUs (Intel Xeon).", "Our DFT code, r²SCAN0 relaxation (12 atoms, 3×3×3 k-mesh, 6 steps): 49 s on 16 vCPUs (AMD EPYC).", "Our DFT code, r²SCAN single point with band energies, 2 runs (12 atoms, 4×4×4 k-mesh): 9 s (bands at 10 k-points) and 11 s (bands at 51 k-points) on 4 vCPUs (Intel Xeon).", "Our DFT code, r²SCAN0 single point with band energies (12 atoms, 32 k-points, bands at 1 k-point): 10 s on 16 vCPUs (AMD EPYC).", "Together these used 20 vCPU-minutes."]}}